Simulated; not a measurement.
{"material": "amorphous SiO₂/largely crystalline HfO₂ with an oxide layer of 75% P and 25% Ti", "family": "dipole layers between amorphous silica and largely crystalline hafnia", "design": {"dopant": "P", "codopant": "Ti", "share": 25}, "added_cations_1e14_per_cm2": {"P": 5.44, "Ti": 1.81}, "method": "Learned potentials made this structure. NEP89 quenched the two films, and PET-MAD relaxed them, and then, with every mass set to 25 u, melted the middle of the stack at 5000 K, held it at 3200 K for 4.5 ps, cooled it to 1400 K in 9 ps and then to 100 K, and relaxed it. r²SCAN at 500 eV (PAW, Γ point, dipole correction) then relaxed it for up to 12 steps, towards 0.12 eV/Å. Atoms tagged 0 stayed where the potentials put them, and those tagged 2 moved as one body. The undoped stacks' and crystalline oxides' values were calculated beforehand in the DFT code, with the same PAW files. A threshold shift is the vacuum step of a blank, which is the same stack with a layer of HfO₂, less this stack's. Each film's order is measured by the strongest Bragg peak of its outermost 12 cations, which is 1 in a perfect crystal. With only that many atoms, even a glass has a sizeable peak by chance. They are mostly atoms that are held during the melt, so either film can be less ordered nearer the layer. A cell counts only if a chain of bonds to oxygen joins the silica to the hafnia. By our own rule, a bond is within 1.25 times the sum of two covalent radii, or 3.1 Å for Ag, Cd, Hg, Tl, Pb, Bi and Po. This test wasn't applied to the blank's cells, or to those of the check against measurements. In trials with P alone, no chain of bonds joined the silica to the hafnia in 3 of 16 cells. The shift of such a cell is that of two separate faces with the oxide between them, and not of a bonded gate stack.", "check_against_measurements": "This method missed its check: for six elements, differences between mean shifts were 0.32 V off, where 0.25 was allowed and predicting no change gives 0.44. That supports a large change's direction, and not its size. The other quantities are unchecked. No measured shift was compared for P. Measured with Ti alone, in other stacks: about +0.25 V for 1 nm of its oxide (Maeng et al., Applied Physics Letters 96, 082905, 2010).", "limits": "There is no silicon channel, gate metal or fixed charge, and the layer was put at the interface by hand. The potentials have no explicit long-range electrostatics. PET-MAD's energies favour large dipoles more than r²SCAN's do, so it probably exaggerates differences between layers. The slab's free faces can set its gap. The melt's height is fixed by an assumed volume for each oxide, which the added thickness mostly repeats.", "zero_of_the_shifts": "The blank only adds HfO₂ to HfO₂, which should shift nothing, yet its vacuum step lies 0.26 ± 0.05 V from that of the stack with no layer, for an unknown cause. So the zero of these shifts is unsure by about that much, and those from the blank were mostly more negative than the measured ones.", "threshold_shift_of_all_cells_V": {"mean": -0.419, "standard_error": 0.09, "cells": 112, "mean_from_the_stack_with_no_layer": -0.178}, "r2SCAN": {"vacuum_step_hafnia_less_silica_eV": -3.355, "slab_gap_eV": 1.407, "highest_filled_state_shares": {"O": 0.94, "Si": 0.06, "Hf": 0.0, "Ti": 0.0, "P": 0.0}, "lowest_empty_state_shares": {"O": 0.2, "Si": 0.0, "Hf": 0.0, "Ti": 0.77, "P": 0.02}, "threshold_shift_V": 1.578, "largest_force_left_eV_per_angstrom": 0.111, "dopants": {"P": {"effective_coordination_number": 3.97, "oxygen_bond_angstrom": 1.536, "share_of_its_oxygens_on_Si": 0.25, "share_of_its_oxygens_on_Hf": 0.38}, "Ti": {"effective_coordination_number": 5.01, "oxygen_bond_angstrom": 1.907, "share_of_its_oxygens_on_Si": 0.18, "share_of_its_oxygens_on_Hf": 0.0}}, "strongest_Bragg_peak_of_the_outermost": {"Hf": 1.0, "Si": 0.63}, "fewest_bonds_to_cut_to_part_the_films": 6, "Si_O_Si_bridges": 44, "oxygens_on_one_Si": 9, "O_O_bonds": 0}, "structure_from_the_learned_potentials": {"cell_angstrom": [10.5, 10.5, 30.0], "elements": "O O Si O Si Si Si O O O O Si O O O O O O O Si O Si O Si O Si Si O O Si O Si O O O O O Si O O Si O Si Si O O Si O O O O Si Si O O O Si O Si O O O O O O O O Si O Si Si O O O O O Hf O O Hf Hf Hf O O Hf O O O O O Hf O O Hf Hf Hf Hf O O O O O Hf O Hf O O O Hf O O O O O O O Hf Hf Hf Hf Hf O Hf Hf O O O O O O Hf O O Hf O O O Hf O O Hf O O O O O Ti O O O O O P O O O P O O O O O P P O Ti P P O O O", "tags": "101011100100100101101010100100100100001110111010000001001110011101100010112121111111211222211212121111211221211222221111112121111111211112211111111111111111111111111111111", "positions_angstrom": [[3.013, 0.685, 9.522], [4.858, 1.587, 7.501], [4.834, 6.68, 9.377], [4.294, 5.002, 6.58], [8.404, 4.922, 12.398], [2.492, 0.379, 10.953], [2.964, 5.584, 11.303], [9.667, 4.363, 5.984], [8.791, 8.791, 8.127], [9.716, 2.711, 10.325], [9.619, 6.216, 7.647], [8.195, 3.984, 6.605], [4.068, 5.468, 10.142], [8.882, 0.385, 5.033], [7.023, 5.058, 6.249], [7.839, 4.521, 10.919], [2.601, 3.229, 5.768], [0.873, 0.56, 11.066], [7.194, 2.203, 10.095], [2.325, 1.642, 5.869], [1.52, 5.891, 10.664], [7.65, 1.052, 5.878], [9.224, 0.261, 9.639], [9.894, 7.629, 8.384], [3.447, 6.847, 12.236], [5.708, 5.776, 6.836], [1.197, 8.036, 6.108], [6.007, 3.208, 14.922], [0.794, 8.129, 7.705], [0.125, 5.529, 6.554], [5.695, 2.837, 12.286], [8.999, 10.402, 8.133], [2.305, 1.253, 7.472], [3.585, 2.873, 13.993], [0.942, 1.291, 5.126], [7.701, 0.554, 7.43], [5.988, 5.991, 8.424], [3.509, 1.893, 8.379], [5.147, 7.795, 10.534], [3.06, 9.422, 11.425], [5.764, 1.981, 10.84], [0.524, 9.231, 5.255], [4.163, 8.258, 11.775], [9.919, 1.147, 10.745], [8.976, 0.779, 12.031], [8.339, 3.732, 8.202], [0.245, 6.689, 11.259], [3.242, 3.494, 8.388], [4.696, 9.592, 6.945], [5.389, 7.23, 6.175], [7.774, 2.646, 5.826], [4.857, 0.524, 6.243], [4.173, 8.086, 6.852], [8.799, 3.626, 13.337], [3.883, 7.493, 8.346], [3.593, 0.827, 5.26], [8.26, 3.357, 9.808], [9.238, 6.922, 14.834], [5.195, 2.469, 13.782], [1.544, 5.079, 7.214], [6.196, 0.616, 5.345], [7.427, 10.169, 13.529], [4.613, 2.342, 9.87], [10.042, 7.432, 10.003], [0.556, 6.672, 5.487], [5.161, 8.878, 12.915], [9.754, 5.673, 12.022], [10.387, 0.167, 5.613], [2.803, 8.039, 5.992], [2.924, 4.26, 6.983], [5.894, 10.317, 12.914], [10.269, 0.291, 7.223], [5.127, 2.765, 21.81], [8.579, 1.094, 22.228], [6.211, 4.551, 23.144], [8.254, 8.253, 18.23], [1.936, 6.297, 24.12], [5.174, 6.351, 21.558], [4.472, 2.76, 17.276], [1.634, 6.488, 20.22], [5.781, 5.786, 19.305], [3.588, 0.999, 17.509], [9.111, 0.917, 18.187], [8.607, 7.954, 22.154], [9.621, 1.048, 23.898], [7.494, 6.374, 20.464], [1.887, 4.528, 20.025], [6.209, 1.05, 23.151], [8.407, 2.798, 24.245], [3.266, 8.049, 24.082], [7.099, 6.303, 22.525], [5.023, 9.987, 17.568], [10.067, 6.085, 19.996], [1.936, 9.794, 24.124], [4.206, 8.067, 22.254], [7.1, 2.8, 22.526], [1.585, 2.571, 20.339], [8.405, 6.293, 24.241], [0.649, 9.046, 15.969], [6.946, 2.034, 17.663], [0.482, 8.377, 20.182], [5.011, 5.196, 17.507], [9.623, 4.549, 23.885], [3.189, 8.187, 20.365], [8.952, 1.203, 20.189], [3.262, 1.046, 24.071], [0.185, 2.791, 23.182], [5.623, 7.659, 18.466], [7.1, 9.8, 22.529], [8.586, 4.591, 22.101], [2.625, 6.313, 22.128], [8.405, 9.794, 24.251], [0.184, 6.296, 23.185], [0.183, 9.794, 23.193], [6.209, 8.05, 23.152], [0.896, 4.544, 24.958], [4.211, 4.515, 22.142], [4.222, 1.035, 22.268], [6.804, 8.81, 17.079], [8.763, 4.513, 20.022], [3.112, 4.366, 18.08], [2.595, 0.292, 15.911], [9.621, 8.049, 23.894], [8.958, 7.952, 20.055], [3.264, 4.55, 24.07], [7.311, 4.636, 18.595], [7.688, 0.022, 16.384], [2.707, 9.735, 22.303], [0.962, 5.195, 17.554], [4.409, 4.507, 19.978], [6.289, 3.796, 16.792], [5.176, 9.79, 21.669], [0.896, 1.049, 24.967], [1.865, 9.879, 20.429], [7.618, 2.724, 20.551], [5.21, 0.845, 13.965], [10.096, 3.038, 19.912], [1.935, 2.796, 24.118], [0.895, 8.043, 24.965], [0.425, 0.78, 20.59], [3.726, 8.33, 18.267], [2.281, 2.426, 18.456], [2.609, 2.949, 22.194], [8.015, 9.829, 20.546], [1.226, 6.407, 15.205], [9.668, 9.204, 13.439], [0.403, 7.894, 14.261], [6.908, 7.596, 15.423], [1.101, 2.708, 13.396], [0.758, 7.558, 12.512], [2.906, 6.478, 18.617], [2.924, 1.584, 12.053], [1.26, 5.138, 16.06], [7.469, 5.905, 13.408], [9.542, 0.965, 14.358], [3.074, 8.37, 16.389], [7.81, 6.413, 14.908], [2.75, 4.134, 12.075], [2.529, 9.984, 18.547], [8.788, 2.416, 16.147], [3.102, 1.07, 20.547], [2.672, 4.521, 16.04], [2.516, 2.824, 12.878], [2.119, 9.325, 15.623], [0.215, 4.168, 15.409], [9.874, 2.835, 14.527], [8.933, 10.494, 13.36], [8.162, 1.331, 17.052], [5.864, 0.424, 11.427], [2.137, 8.948, 14.14], [7.568, 5.249, 15.85]]}, "structure_after_r2SCAN": {"cell_angstrom": [10.5, 10.5, 30.0], "elements": "O O Si O Si Si Si O O O O Si O O O O O O O Si O Si O Si O Si Si O O Si O Si O O O O O Si O O Si O Si Si O O Si O O O O Si Si O O O Si O Si O O O O O O O O Si O Si Si O O O O O Hf O O Hf Hf Hf O O Hf O O O O O Hf O O Hf Hf Hf Hf O O O O O Hf O Hf O O O Hf O O O O O O O Hf Hf Hf Hf Hf O Hf Hf O O O O O O Hf O O Hf O O O Hf O O Hf O O O O O Ti O O O O O P O O O P O O O O O P P O Ti P P O O O", "tags": "101011100100100101101010100100100100001110111010000001001110011101100010112121111111211222211212121111211221211222221111112121111111211112211111111111111111111111111111111", "positions_angstrom": [[3.046, 0.701, 9.516], [4.858, 1.587, 7.501], [4.876, 6.723, 9.367], [4.294, 5.002, 6.58], [8.56, 5.079, 12.293], [2.545, 0.418, 10.952], [3.077, 5.669, 11.316], [9.667, 4.363, 5.984], [8.791, 8.791, 8.127], [9.814, 2.775, 10.252], [9.619, 6.216, 7.647], [8.195, 3.984, 6.605], [4.182, 5.5, 10.18], [8.882, 0.385, 5.033], [7.023, 5.058, 6.249], [7.992, 4.668, 10.835], [2.601, 3.229, 5.768], [0.928, 0.62, 11.064], [7.279, 2.297, 10.128], [2.325, 1.642, 5.869], [1.672, 6.029, 10.622], [7.65, 1.052, 5.878], [9.261, 0.281, 9.641], [9.894, 7.629, 8.384], [3.562, 6.92, 12.266], [5.708, 5.776, 6.836], [1.197, 8.036, 6.108], [6.15, 3.351, 14.802], [0.794, 8.129, 7.705], [0.125, 5.529, 6.554], [5.75, 2.943, 12.215], [8.999, 10.402, 8.133], [2.305, 1.253, 7.472], [3.688, 2.948, 13.958], [0.942, 1.291, 5.126], [7.701, 0.554, 7.43], [5.988, 5.991, 8.424], [3.509, 1.893, 8.379], [5.214, 7.858, 10.504], [3.153, 9.481, 11.417], [5.828, 2.052, 10.795], [0.524, 9.231, 5.255], [4.265, 8.331, 11.761], [9.989, 1.215, 10.685], [9.052, 0.982, 12.011], [8.339, 3.732, 8.202], [0.374, 6.782, 11.203], [3.242, 3.494, 8.388], [4.696, 9.592, 6.945], [5.389, 7.23, 6.175], [7.774, 2.646, 5.826], [4.857, 0.524, 6.243], [4.173, 8.086, 6.852], [8.88, 3.776, 13.257], [3.883, 7.493, 8.346], [3.593, 0.827, 5.26], [8.348, 3.423, 9.789], [9.432, 7.136, 14.681], [5.302, 2.577, 13.711], [1.544, 5.079, 7.214], [6.196, 0.616, 5.345], [7.54, 10.303, 13.503], [4.659, 2.363, 9.845], [10.056, 7.451, 9.994], [0.556, 6.672, 5.487], [5.276, 8.969, 12.89], [9.994, 5.709, 12.022], [10.387, 0.167, 5.613], [2.803, 8.039, 5.992], [2.924, 4.26, 6.983], [6.0, 10.412, 12.883], [10.269, 0.291, 7.223], [5.516, 3.14, 21.544], [8.954, 1.47, 21.966], [6.594, 4.93, 22.871], [8.528, 8.578, 17.984], [2.319, 6.676, 23.848], [5.545, 6.725, 21.306], [4.722, 3.078, 17.113], [1.968, 6.841, 19.972], [6.104, 6.118, 19.027], [3.827, 1.314, 17.256], [9.423, 1.263, 17.939], [8.991, 8.315, 21.883], [10.004, 1.427, 23.626], [7.843, 6.741, 20.189], [2.206, 4.884, 19.812], [6.592, 1.429, 22.878], [8.79, 3.177, 23.972], [3.648, 8.428, 23.809], [7.482, 6.682, 22.253], [5.258, 10.291, 17.296], [10.412, 6.458, 19.744], [2.319, 10.173, 23.852], [4.585, 8.446, 21.979], [7.482, 3.178, 22.253], [1.932, 2.928, 20.092], [8.788, 6.671, 23.968], [0.829, 9.313, 15.878], [7.14, 2.263, 17.63], [0.827, 8.742, 19.958], [5.31, 5.487, 17.27], [10.006, 4.928, 23.613], [3.543, 8.553, 20.103], [9.324, 1.583, 19.933], [3.644, 1.425, 23.799], [0.567, 3.169, 22.91], [5.894, 7.974, 18.198], [7.482, 10.179, 22.256], [8.978, 4.975, 21.83], [2.993, 6.687, 21.87], [8.787, 10.173, 23.979], [0.566, 6.675, 22.912], [0.566, 10.173, 22.921], [6.591, 8.429, 22.88], [1.279, 4.922, 24.686], [4.59, 4.885, 21.876], [4.596, 1.417, 21.984], [7.052, 9.092, 16.84], [9.123, 4.883, 19.739], [3.39, 4.695, 17.819], [2.736, 0.606, 15.716], [10.004, 8.428, 23.622], [9.308, 8.31, 19.778], [3.646, 4.929, 23.798], [7.629, 4.957, 18.362], [7.888, 0.335, 16.239], [3.098, 10.117, 22.045], [1.212, 5.471, 17.366], [4.725, 4.875, 19.754], [6.571, 4.018, 16.605], [5.559, 10.167, 21.396], [1.278, 1.428, 24.695], [2.209, 10.236, 20.192], [7.992, 3.101, 20.3], [5.334, 0.956, 13.943], [10.446, 3.399, 19.663], [2.318, 3.174, 23.846], [1.278, 8.422, 24.693], [0.777, 1.146, 20.362], [3.995, 8.668, 17.989], [2.532, 2.762, 18.208], [3.004, 3.293, 21.938], [8.384, 10.195, 20.304], [1.425, 6.659, 15.026], [9.807, 9.434, 13.377], [0.561, 8.14, 14.115], [7.114, 7.841, 15.228], [1.202, 2.776, 13.373], [0.859, 7.762, 12.387], [3.19, 6.814, 18.358], [2.999, 1.65, 12.029], [1.454, 5.386, 15.863], [7.652, 6.145, 13.232], [9.612, 1.176, 14.346], [3.28, 8.698, 16.148], [8.0, 6.651, 14.716], [2.805, 4.219, 12.072], [2.799, 10.32, 18.304], [8.816, 2.794, 16.011], [3.476, 1.426, 20.259], [2.877, 4.784, 15.812], [2.616, 2.893, 12.844], [2.257, 9.638, 15.446], [0.392, 4.411, 15.261], [10.009, 3.05, 14.405], [9.03, 10.701, 13.329], [8.338, 1.633, 16.919], [5.959, 0.506, 11.402], [2.223, 9.272, 13.963], [7.755, 5.48, 15.642]]}, "notes_on_the_results": {"note": "This is one small cell. Its step scatters from cell to cell by 0.6 to 1.2 V, depending on the layer, so only the mean of many is a prediction. A state's shares are as the DFT code divides it among the atoms, and another division would give other shares. In 32 of the 112 cells in the mean, cutting 3 bonds or fewer would part the two films. The other 80 have a mean shift of −0.44 ± 0.11 V."}, "run_times": ["melt and quench of 2 cells with the learned potential PET-MAD, 64 runs (171 atoms): 2,286 to 6,537 s each on 4 vCPUs (AMD EPYC, Intel Xeon).", "r²SCAN relaxation, 127 runs (171 atoms): 95 to 1,172 s each on 16 vCPUs (AMD EPYC, Intel Xeon).", "HSE06 single point, 3 runs (171 atoms): 509 to 821 s each on 16 vCPUs (AMD EPYC, Intel Xeon)."]}